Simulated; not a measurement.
{"formula": "Sr2Zn5Sn3", "space_group": "P4mm", "property": "relaxed structure and formation energy", "method": {"name": "r²SCAN", "program": "dft", "known_error": "On alloys and other crystals with few anions or none in our tests, it missed measured formation enthalpies by 0.05 eV per atom and volumes by 1.5% on average. Its competing phases and elements may have used any of our builds. Put on one zero, their energies agreed within 0.13 meV per atom in nine of ten, but about one magnetic run in fifty ended in another state."}, "notes": ["A learned potential took the relaxation's first steps, and DFT finished it. No distortion of lower symmetry was looked for, except any that an order of spins or orbitals brings, so the crystal may be unstable against one.", "The values with spin–orbit coupling rest on a further run, with no atom moved. All the others leave it out.", "The hull is built from a list of measured and predicted phases of these elements, in the same method. Most of those were relaxed by a learned potential and then loosely by DFT, which in a few left the potential's cell as it was.", "The states at the Fermi level are averaged over about 0.1 eV.", "A label such as Sr1 counts that element's sites, in the structure's order.", "The formation energy is relative to fcc Sr (ferromagnetic in r²SCAN, unlike the real metal; the moments lower that metal by about 8 meV per Sr atom), hcp Zn and grey Sn.", "r²SCAN puts grey tin, the reference for Sn, about 0.1 eV per atom too far below white tin, the metal (against the real difference in Mehl et al., arXiv:2010.07168). So a metal's formation energy can be about 0.1 eV too high for each Sn atom, as our fit to measured intermetallics also finds, with a wide scatter. That changes its energy above the hull only where elemental Sn is a competing phase."], "values": {"formation_energy_eV_per_atom": -0.367, "energy_above_hull_meV_per_atom": 41, "cohesive_energy_eV_per_atom": 2.44, "band_gap_eV": 0.0, "states_at_fermi_level_per_eV_per_atom": 0.25, "unenhanced_sommerfeld_coefficient_mJ_per_K2_per_mol_of_atoms": 0.59, "density_g_per_cm3": 6.13, "volume_Å3_per_atom": 23.24, "magnetic_order": "none", "formation_energy_with_spin_orbit_eV_per_atom": -0.368, "band_gap_with_spin_orbit_eV": 0.0, "states_at_fermi_level_with_spin_orbit_per_eV_per_atom": 0.25, "dimensions_of_bonding": 3, "is_polar": true, "nearest_neighbours_Å": {"Zn–Zn": 2.58, "Zn–Sn": 2.69, "Sr–Sn": 3.44}, "neighbours": {"Sr1": "8 Sn (4 at 3.48 and 4 at 3.49 Å) and 8 Zn (4 at 3.72 and 4 at 3.79 Å)", "Sr2": "4 Sn at 3.44 Å and 12 Zn (8 at 3.45 and 4 at 3.67 Å)", "Zn1": "4 Zn at 2.58 Å, 1 Sn at 2.69 Å and 4 Sr at 3.45 Å", "Zn2": "6 Zn (2 at 2.58 and 4 at 3.17 Å), 2 Sn at 2.75 Å and 4 Sr (2 at 3.45 and 2 at 3.79 Å) [distorted cuboctahedron]", "Zn3": "4 Sn (2 at 2.72 and 2 at 2.73 Å), 4 Zn at 3.17 Å and 4 Sr (2 at 3.67 and 2 at 3.72 Å)", "Sn1": "5 Zn (1 at 2.69 and 4 at 2.73 Å) and 4 Sr at 3.44 Å", "Sn2": "4 Zn at 2.75 Å, 1 Sn at 2.90 Å and 4 Sr at 3.49 Å", "Sn3": "4 Zn at 2.72 Å, 1 Sn at 2.90 Å and 4 Sr at 3.48 Å"}, "lowest_mixture_of_other_formulas": [{"formula": "Sr4Zn51", "space_group": "R-3", "share_of_atoms": 0.512, "formation_energy_eV_per_atom": -0.219, "structure_is_from": "the Materials Project"}, {"formula": "SrSn2", "space_group": "P6_3mc", "share_of_atoms": 0.412, "formation_energy_eV_per_atom": -0.604, "structure_is_by_analogy": true}, {"formula": "SrZnSn", "space_group": "P6_3/mmc", "share_of_atoms": 0.077, "formation_energy_eV_per_atom": -0.62, "structure_is_from": "the Materials Project"}], "energy_above_that_mixture_meV_per_atom": 41}, "structure": {"cell": {"a": 4.485, "c": 11.551}, "sites": [["Sr", "1a", 0, 0, 0], ["Sr", "1b", 0.5, 0.5, 0.4911], ["Zn", "1a", 0, 0, 0.3741], ["Zn", "2c", 0.5, 0, 0.2645], ["Zn", "2c", 0.5, 0, 0.7426], ["Sn", "1a", 0, 0, 0.6073], ["Sn", "1b", 0.5, 0.5, 0.1267], ["Sn", "1b", 0.5, 0.5, 0.876]], "relaxed_in": "r²SCAN", "before_relaxation": {"source": "a guess, made by putting other elements into another crystal's structure, and relaxing or resizing it with learned potentials", "space_group": "P4mm", "cell": {"a": 4.513, "c": 11.365}, "sites": [["Sr", "1a", 0, 0, 0], ["Sr", "1b", 0.5, 0.5, 0.4857], ["Zn", "1a", 0, 0, 0.3701], ["Zn", "2c", 0.5, 0, 0.2621], ["Zn", "2c", 0.5, 0, 0.74], ["Sn", "1a", 0, 0, 0.6065], ["Sn", "1b", 0.5, 0.5, 0.1242], ["Sn", "1b", 0.5, 0.5, 0.8725]]}}, "notes_on_the_results": {"notes": ["Another structure of this formula, one from Alexandria in space group Ibam, lies 21 meV per atom below the crystal. That structure has a formation energy of −0.388 eV per atom and 23.0 Å³ per atom, and is listed with 20 atoms in its primitive cell. On its own mesh of k-points, that structure's gap is zero in r²SCAN.", "The relaxed crystal is itself among the listed phases, one built by analogy with a form of Sr₂Zn₅Si₃.", "No lower state came from starting with parallel spins."]}, "run_times": {"relaxation_and_ground_state": ["The learned potential PET-MAD, first guess at the structure, which DFT may not use (10 atoms): 9 s on 4 vCPUs (Intel Xeon).", "r²SCAN single point, 5 runs (10 atoms): from 10 s (128 k-points, light settings) to 23 s (384 k-points) on 4 vCPUs, summing to 75 s.", "r²SCAN relaxation, 2 runs (10 atoms): 12 s (192 k-points, 6 steps) and 15 s (384 k-points, 4 steps) on 16 vCPUs (AMD EPYC).", "r²SCAN single point with band energies (10 atoms, 196 k-points, bands at 111 k-points): 17 s on 16 vCPUs (AMD EPYC).", "r²SCAN single point with density of states (10 atoms, 147 k-points, 1,176-point k-mesh for the density of states): 12 s on 16 vCPUs (AMD EPYC).", "r²SCAN+SOC single point with density of states (10 atoms, 147 k-points, 1,176-point k-mesh for the density of states): 34 s on 16 vCPUs (AMD EPYC).", "Together these used 30 vCPU-minutes."]}}